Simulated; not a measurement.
{"subject": "Diffusion of one Al adatom at a B step (with a triangular microfacet) of Ag(111)", "series": ["Adatoms at a B step (with a triangular microfacet) of Ag(111), in which the adatom changes", "Al adatoms at a B step (with a triangular microfacet) of metals' close-packed faces, in which the substrate's metal changes"], "substrate": "The cell has Ag₉₆ and one adatom, in 11.53 × 13.52 Å at 90°, and is 25.5 Å high. It was cut from the fcc crystal (a = 4.077 Å in r²SCAN+rVV10), with close-packed rows along x, and its lowest 48 atoms are held. The slab is the vicinal (3 3 2) face, whose straight steps have no kinks and lie only five or six rows apart. The clean slab was relaxed in each semilocal method, also from one random shake, which found nothing lower by over 0.02 eV. No other reconstruction was tried, whatever the real face does.", "method": {"r²SCAN+rVV10": "Plane-wave PAW in the DFT code, with a cutoff of 450 eV (the middle of a smooth one), 3 × 3 k-points centred on Γ, Gaussian smearing of 0.15 eV extrapolated to zero, and a dipole correction. Sites and saddles were run without spin, unless a test of each found a lower magnetic state. Each site and saddle is converged to 0.03 eV/Å on DFT's own forces, and each saddle's DFT curvature along its path is negative or nearly zero, unless a doubt says otherwise. Forces had an SCF tolerance of 1e-6 eV an atom, which is looser than the default. Each energy had the default, and the program's search for lower electronic states.", "PBEsol": "Converged in the same way at its own lattice constant (-0.6%), with a cutoff of 420 eV. Its points began at r²SCAN+rVV10's, and it had no search of its own for other sites or paths.", "RPBE": "Converged in the same way at its own lattice constant (+3.3%), with a cutoff of 420 eV. r²SCAN+rVV10's points didn't give its barriers, so it had a search of its own, from those paths.", "search": "The learned potential PET-MAD-S v1.6.0 and then PET-OMAD-S v1.0.0, corrected to this case's 31 r²SCAN+rVV10 points, proposed the structures. From 18 unlike places it found 7 sites and traced 5 paths between sites, and 3 exchanges with one surface atom, of which DFT followed the lowest if it came within about 0.6 eV of the hops. Every energy here is DFT's, but which sites a saddle joins, and the stability of each point in other directions, rest on that corrected potential.", "left_out": "The energies have no zero-point or thermal part, and no spin–orbit coupling. The cell is neutral, and the surface has no defects but those named."}, "known_errors": ["Against 5 measured barriers along steps, r²SCAN+rVV10's median error is 35% (0.27 eV), and against 10 measured Ehrlich–Schwoebel barriers it is 0.15 eV (120% of their mean size), with 0.68 eV the worst. PBEsol's are 39% and 136%, and RPBE's 30% and 98%. Always guessing the median measured value would err by 18% and 0.05 eV (44%), so both miss our marks. It was noticed afterwards that one measured descent probably counts from a trap at the step's brink. Counted so, r²SCAN+rVV10's median error falls to 0.10 eV (85%), which still misses. Real steps have kinks, at which descent can be easier. On flat faces, mostly of metals, r²SCAN+rVV10's barriers have a median error of 26% against 87 measurements, which misses our mark of 20%.", "Against 26 measured adsorption energies of metal atoms, nearly all on metals, r²SCAN+rVV10's median error is 26% (0.53 eV; always guessing the measured median gives 15%), and it binds too strongly in 21. That misses our mark of 10%.", "A harder search from other starts, begun on another potential, was made for 7 random cases of this sort (1 slower one had not ended, and may do worse). It changed none of 27 barriers by over 0.03 eV, and 1 more had a value in only one of the searches. Rearranged structures are only met by chance, and it met one over 0.1 eV below the usual search's lowest in none of those cases.", "In 4 random cases at steps, one more layer with a finer k-mesh and more vacuum changed barriers by a mean of 0.02 eV (4% of their mean size) and at most 0.05 eV, and adsorption energies by a mean of 0.01 eV (1% or less of their mean size) and at most 0.01 eV. It changed one case's Ehrlich–Schwoebel barriers by more, from +0.09 to -0.06 eV by a hop, and from -0.07 to -0.16 by exchange. Wider terraces weren't tried. "], "meanings": "An adsorption energy is from the clean slab and the free atom, and is negative where the atom binds. The terrace's hop runs along the step, between the first and second rows behind the edge's own. A barrier for descending counts from the lowest site at the brink, or from the terrace's if the brink has none. An Ehrlich–Schwoebel barrier is the descent's saddle less that of the terrace's hop. In an exchange the adatom takes the place of an atom of the edge, and pushes it out to the step's foot. Exchange on the terrace and along the foot isn't covered, though on some (100) faces it is the terrace's easier move. Here the descents count from the brink in r²SCAN+rVV10 and PBEsol, but from the terrace in RPBE, so those barriers aren't like for like.", "doubts": ["Some of these results are doubtful; see the notes after them."], "energies_eV": {"barrier for hopping on the terrace": {"r²SCAN+rVV10": 0.038, "PBEsol": 0.051, "RPBE": 0.024}, "barrier for hopping along the step's foot": {"r²SCAN+rVV10": 0.279, "PBEsol": 0.294, "RPBE": 0.22}, "barrier for descending by a hop": {"r²SCAN+rVV10": 0.429, "PBEsol": 0.46, "RPBE": 0.335}, "barrier for descending by exchange": {"r²SCAN+rVV10": 0.001, "PBEsol": 0.008, "RPBE": 0.01}, "adsorption energy at the step's foot": {"r²SCAN+rVV10": -3.658, "PBEsol": -3.873, "RPBE": -2.908}, "adsorption energy in the rearranged structure": {"r²SCAN+rVV10": -3.825}}, "agreement_between_methods": ["The barrier for hopping along the step's foot spans 0.074 eV among these 3 methods, or 28% of their mean size.", "The adsorption energy at the step's foot spans 0.965 eV among these 3 methods, or 28% of their mean size.", "Of descent by a hop and descent by exchange, descent by exchange is lower in r²SCAN+rVV10, PBEsol and RPBE.", "They agree on the sign of each energy that more than one of them gives."], "rates_per_second": {"about": "At 25, 100, 250 and 400 °C, for crossing one copy of that saddle from the site that its barrier counts from, by transition-state theory with no tunnelling or recrossing. Every method takes r²SCAN+rVV10's prefactors, which treat the adatom alone, on a held slab, as a quantum harmonic oscillator. The prefactors haven't been checked against measurements, and an error of 0.1 eV in a barrier changes a rate 49-fold at 25 °C and 5.6-fold at 400 °C.", "hopping on the terrace": {"prefactor": "2.6e12, 2.6e12, 2.6e12, 2.6e12 (from vibrations of 3.8, 3.9 and 6.8 THz at the site, and 5.6 and 6.9 THz across the saddle)", "note": "The barrier is under 3 kT from 25 °C in r²SCAN+rVV10, PBEsol and RPBE. The motion is then no longer by separate hops, and the rate is only a scale.", "r²SCAN+rVV10": "5.9e11, 8.0e11, 1.1e12, 1.4e12", "PBEsol": "3.6e11, 5.4e11, 8.4e11, 1.1e12", "RPBE": "1.0e12, 1.2e12, 1.5e12, 1.7e12", "fastest_over_slowest": "2.9, 2.3, 1.8, 1.6"}, "hopping along the step's foot": {"prefactor": "3.3e12, 3.3e12, 3.3e12, 3.3e12 (from vibrations of 3.8, 6.2 and 6.4 THz at the site, and 5.6 and 8.2 THz across the saddle)", "r²SCAN+rVV10": "6.3e7, 5.6e8, 6.7e9, 2.7e10", "PBEsol": "3.5e7, 3.5e8, 4.8e9, 2.1e10", "RPBE": "6.2e8, 3.5e9, 2.5e10, 7.4e10", "fastest_over_slowest": "18, 10, 5.2, 3.6"}, "descending by a hop": {"prefactor": "3.2e12, 3.2e12, 3.2e12, 3.2e12 (from vibrations of 3.8, 4.3 and 6.9 THz at the site, and 5.2 and 6.7 THz across the saddle)", "r²SCAN+rVV10": "1.8e5, 5.2e6, 2.4e8, 2.0e9", "PBEsol": "5.4e4, 2.0e6, 1.2e8, 1.2e9", "RPBE": "7.1e6, 9.7e7, 1.9e9, 1.0e10", "fastest_over_slowest": "1.3e2, 49, 16, 8.6"}, "descending by exchange": {"prefactor": "2.6e12, 2.6e12, 2.6e12, 2.6e12 (assumed to be that for hopping on the terrace, so these rates may be tenfold off or more)", "note": "The barrier is under 3 kT from 25 °C in r²SCAN+rVV10, PBEsol and RPBE. The motion is then no longer by separate hops, and the rate is only a scale.", "r²SCAN+rVV10": "2.5e12, 2.5e12, 2.6e12, 2.6e12", "PBEsol": "1.9e12, 2.0e12, 2.2e12, 2.3e12", "RPBE": "1.8e12, 1.9e12, 2.1e12, 2.2e12", "fastest_over_slowest": "1.4, 1.3, 1.2, 1.2"}}, "sites_and_saddles_in_r²SCAN+rVV10": {"terrace site": {"nearest_neighbours_A": "1 Ag at 2.54, 2 Ag at 2.55", "distance_beyond_the_edge's_row_A": -3.27, "height_over_the_edge's_row_A": 1.94, "most_displaced_atom_of_the_slab": "Ag, by 0.07 Å", "adatom's_Bader_charge_e": 0.83, "adatom's_Hirshfeld_moment_muB": 0.0, "change_in_the_work_function_eV": -0.06, "atoms_around_the_adatom_A": "Al 0.00 0.00 0.00; Ag 0.00 -1.35 -2.15; Ag 1.50 1.17 -1.69; Ag -1.51 1.17 -1.69; Ag 0.00 3.53 -1.32; Ag 2.87 -1.30 -2.08; Ag -2.87 -1.30 -2.08"}, "saddle on the terrace": {"energy_over_the_terrace_site_eV": 0.038, "nearest_neighbours_A": "1 Ag at 2.47, 1 Ag at 2.48, 1 Ag at 2.88", "distance_beyond_the_edge's_row_A": -3.72, "height_over_the_edge's_row_A": 1.88, "most_displaced_atom_of_the_slab": "Ag, by 0.20 Å", "adatom's_Bader_charge_e": 0.82, "adatom's_Hirshfeld_moment_muB": 0.0, "change_in_the_work_function_eV": -0.06, "adatom's_rough_share_of_the_motion_along_the_path": 0.97, "atoms_around_the_adatom_A": "Al 0.00 0.00 0.00; Ag -0.88 -0.98 -2.09; Ag 0.75 1.74 -1.60; Ag 2.02 -0.84 -1.87; Ag -2.13 1.50 -1.44; Ag 0.64 -3.32 -2.39; Ag 3.56 1.58 -1.52"}, "site at the brink": {"energy_over_the_terrace_site_eV": -0.009, "nearest_neighbours_A": "1 Ag at 2.53, 2 Ag at 2.54", "distance_beyond_the_edge's_row_A": -1.48, "height_over_the_edge's_row_A": 1.88, "most_displaced_atom_of_the_slab": "Ag, by 0.17 Å", "adatom's_Bader_charge_e": 0.84, "adatom's_Hirshfeld_moment_muB": 0.0, "change_in_the_work_function_eV": -0.05, "atoms_around_the_adatom_A": "Al 0.00 0.00 0.00; Ag 0.00 1.96 -1.60; Ag -1.49 -0.67 -1.95; Ag 1.49 -0.67 -1.95; Ag -2.85 1.76 -1.57; Ag 2.85 1.77 -1.57; Ag 0.00 -3.07 -2.34; Ag 0.00 0.66 -4.12"}, "saddle of the descent by a hop": {"energy_over_the_terrace_site_eV": 0.42, "nearest_neighbours_A": "2 Ag at 2.47", "distance_beyond_the_edge's_row_A": 0.99, "height_over_the_edge's_row_A": 1.62, "most_displaced_atom_of_the_slab": "Ag, by 0.12 Å", "adatom's_Bader_charge_e": 0.82, "adatom's_Hirshfeld_moment_muB": 0.0, "change_in_the_work_function_eV": -0.08, "adatom's_rough_share_of_the_motion_along_the_path": 0.97, "atoms_around_the_adatom_A": "Al 0.00 0.00 0.00; Ag -1.56 -0.71 -1.78; Ag 1.56 -0.71 -1.78; Ag 0.00 -3.10 -2.10; Ag 0.00 0.67 -3.76; Ag -4.35 -0.69 -1.75; Ag 4.35 -0.69 -1.75; Ag -2.90 -3.14 -2.11; Ag 2.90 -3.14 -2.11"}, "saddle of the descent by exchange": {"energy_over_the_terrace_site_eV": -0.008, "nearest_neighbours_A": "1 Ag at 2.49, 1 Ag at 2.54, 1 Ag at 2.55", "distance_beyond_the_edge's_row_A": -1.31, "height_over_the_edge's_row_A": 1.78, "most_displaced_atom_of_the_slab": "Ag, by 0.38 Å", "adatom's_Bader_charge_e": 0.87, "adatom's_Hirshfeld_moment_muB": 0.0, "change_in_the_work_function_eV": -0.04, "adatom's_rough_share_of_the_motion_along_the_path": 0.31, "atoms_around_the_adatom_A": "Al 0.00 0.00 0.00; Ag -0.05 1.98 -1.51; Ag 1.45 -0.89 -1.88; Ag -1.51 -0.87 -1.87; Ag 2.78 1.56 -1.49; Ag -2.87 1.57 -1.50; Ag -0.04 -3.27 -2.28; Ag -0.03 0.48 -4.02"}, "site at the step's foot": {"nearest_neighbours_A": "1 Ag at 2.58, 2 Ag at 2.66, 1 Ag at 2.67, 1 Ag at 2.68", "distance_beyond_the_edge's_row_A": 2.3, "height_over_the_edge's_row_A": -0.24, "most_displaced_atom_of_the_slab": "Ag, by 0.22 Å", "adatom's_Bader_charge_e": 0.9, "adatom's_Hirshfeld_moment_muB": 0.0, "change_in_the_work_function_eV": 0.04, "atoms_around_the_adatom_A": "Al 0.00 0.00 0.00; Ag -0.01 -1.02 -2.37; Ag 1.42 -2.24 -0.12; Ag -1.43 -2.24 -0.12; Ag 1.43 1.48 -1.70; Ag -1.44 1.48 -1.70; Ag 2.88 -0.93 -2.17; Ag -2.89 -0.93 -2.18; Ag -0.01 3.93 -1.33"}, "saddle along the step's foot": {"energy_over_the_terrace_site_eV": -0.459, "nearest_neighbours_A": "1 Ag at 2.46, 1 Ag at 2.48, 2 Ag at 2.76", "distance_beyond_the_edge's_row_A": 2.23, "height_over_the_edge's_row_A": -0.24, "most_displaced_atom_of_the_slab": "Ag, by 0.26 Å", "adatom's_Bader_charge_e": 1.0, "adatom's_Hirshfeld_moment_muB": 0.0, "change_in_the_work_function_eV": 0.03, "adatom's_rough_share_of_the_motion_along_the_path": 0.87, "atoms_around_the_adatom_A": "Al 0.00 0.00 0.00; Ag 0.00 -2.46 -0.03; Ag 0.00 1.67 -1.83; Ag 1.44 -0.90 -2.17; Ag -1.44 -0.90 -2.17; Ag 2.85 -2.24 -0.13; Ag -2.85 -2.24 -0.13; Ag 2.87 1.54 -1.75; Ag -2.87 1.54 -1.75"}, "rearranged structure": {"energy_over_the_terrace_site_eV": -0.904, "nearest_neighbours_A": "1 Ag at 2.65, 1 Ag at 2.71, 2 Ag at 2.74, 1 Ag at 2.79, 1 Ag at 2.81, 1 Ag at 2.83, 1 Ag at 2.89", "distance_beyond_the_edge's_row_A": -0.08, "height_over_the_edge's_row_A": -0.04, "most_displaced_atom_of_the_slab": "Ag, by 2.58 Å, with its neighbours 1 Al at 2.65, 1 Ag at 2.70, 1 Ag at 2.77, 1 Ag at 2.82, 1 Ag at 2.95 Å", "adatom's_Bader_charge_e": 0.99, "adatom's_Hirshfeld_moment_muB": 0.0, "change_in_the_work_function_eV": 0.03, "atoms_around_the_adatom_A": "Al 0.00 0.00 0.00; Ag -1.15 2.35 0.41; Ag 0.01 -1.07 -2.49; Ag -1.42 -2.32 -0.28; Ag 1.42 -2.33 -0.26; Ag 1.42 1.44 -1.93; Ag 2.81 0.08 0.08; Ag -2.83 0.10 0.09; Ag -1.44 1.38 -2.09; Ag 2.89 -1.06 -2.48; Ag -2.89 -1.08 -2.48"}}, "clean_surface": {"work_function_eV": {"r²SCAN+rVV10": 4.37, "PBEsol": 4.46, "RPBE": 4.12}}, "free_atom": {"moment_muB": {"r²SCAN+rVV10": 1.0, "PBEsol": 1.0, "RPBE": 1.0}}, "notes_on_the_results": {"doubts": ["The search met a structure in which the atom has gone beneath the surface, or displaced or reacted with its atoms, and which is 0.17 eV lower in r²SCAN+rVV10 and 0.29 eV lower in RPBE. So any barriers are those of a metastable adatom. In r²SCAN+rVV10 that structure is the exchange's end."]}, "run_times": ["r²SCAN+rVV10 relaxation of a bulk metal in the DFT code (1 atoms): 8 s on 8 vCPUs (AMD EPYC).", "r²SCAN+rVV10 relaxation of a clean slab (96 atoms): 615 s on 16 vCPUs (AMD EPYC).", "search for sites and paths on the learned potential PET-MAD-S v1.6.0 (97 atoms): 318 s on 8 vCPUs (Intel Xeon).", "r²SCAN+rVV10 single points that steer the search in the DFT code, 5 runs (97 atoms): 11 to 28 s each on one H100.", "search for sites and paths on the learned potential PET-OMAD-S v1.0.0, corrected to the DFT points so far, 6 runs (97 atoms): 136 to 522 s each on 8 vCPUs (AMD EPYC, Intel Xeon).", "r²SCAN+rVV10 points that settle a minimum, and its search for lower states, in the DFT code, 6 runs (97 atoms): 40 to 53 s each on one H100.", "r²SCAN+rVV10 points that settle a saddle, and its search for lower states, in the DFT code, 4 runs (97 atoms): 47 to 57 s each on one H100.", "r²SCAN+rVV10 single point of a clean slab, with the search for lower states, in the DFT code (96 atoms): 610 s on 16 vCPUs (AMD EPYC).", "r²SCAN+rVV10 states of a free atom in the DFT code (1 atoms): 222 s on 8 vCPUs (AMD EPYC).", "r²SCAN+rVV10 single points for the adatom's vibrations in the DFT code, 6 runs (97 atoms): 27 to 43 s each on one H100.", "PBEsol relaxation of a bulk metal in the DFT code (1 atoms): 8 s on 8 vCPUs (AMD EPYC).", "PBEsol relaxation of a clean slab, 2 runs (96 atoms): 49 to 337 s each on 16 vCPUs (AMD EPYC).", "PBEsol single point of a clean slab, with the search for lower states, in the DFT code (96 atoms): 371 s on 16 vCPUs (AMD EPYC).", "PBEsol states of a free atom in the DFT code (1 atoms): 65 s on 8 vCPUs (AMD EPYC).", "PBEsol points that settle a minimum, and its search for lower states, in the DFT code, 3 runs (97 atoms): 25 to 28 s each on one H100.", "PBEsol points that settle a saddle, and its search for lower states, in the DFT code, 4 runs (97 atoms): 30 to 38 s each on one H100.", "RPBE relaxation of a bulk metal in the DFT code (1 atoms): 8 s on 8 vCPUs (AMD EPYC).", "RPBE relaxation of a clean slab, 2 runs (96 atoms): 40 to 499 s each on 16 vCPUs (AMD EPYC).", "RPBE single point of a clean slab, with the search for lower states, in the DFT code (96 atoms): 484 s on 16 vCPUs (AMD EPYC).", "RPBE states of a free atom in the DFT code (1 atoms): 41 s on 8 vCPUs (AMD EPYC).", "RPBE points that settle a minimum, and its search for lower states, in the DFT code, 7 runs (97 atoms): 29 to 46 s each on one H100.", "RPBE points that settle a saddle, and its search for lower states, in the DFT code, 8 runs (97 atoms): 37 to 71 s each on one H100.", "RPBE single points that steer the search in the DFT code, 2 runs (97 atoms): 18 to 22 s each on one H100.", "search for sites and paths on the learned potential PET-OMat-S v1.0.0, corrected to the DFT points so far, 6 runs (97 atoms): 134 to 437 s each on 8 vCPUs (AMD EPYC, Intel Xeon)."]}